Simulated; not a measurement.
{"formula": "Y2Cu6Zn", "space_group": "P-3m1", "property": "optical response and colour of a metal", "method": {"name": "r²SCAN", "program": "dft", "known_error": "In our tests on 21 metals, its reflectance near 633 nm missed the measured one by 4 percentage points in the median, but by 19 to 28 in copper, TiN and AuAl₂, and in an earlier test by 38 in VN."}, "notes": ["The spectrum is that of independent particles, without local fields or spin–orbit coupling. The free electrons' damping isn't calculated, but taken as 0.1 eV. The transitions between bands are smeared by 0.1 eV, and their lifetimes, which would smooth peaks and dips, are left out.", "A reflectance is a flat surface's at normal incidence, and the colour is that of its mirror reflection in daylight. They and ε are means over polarisations. The film is free-standing and has that mean ε, and the sunlight is AM1.5G. The sphere is far smaller than the wavelength, and a value for a range is a mean over photon energy.", "r²SCAN puts the filled d bands of Cu too high, so any transitions from them begin too low, in a true metal by some tenths of an eV.", "The lowest plasmon is taken as the first energy at which ε₁ rises through zero with an ε₂ under 2, or under 5 if that zero is sharp. The strongest peak of energy loss can lie far higher. Over 8 eV ε₁ often grazes zero, so the plasmon can be many eV wide, and another zero could have counted. Its energy hasn't been tested against measurement."], "structure": {"cell": {"a": 5.401, "c": 5.615}, "sites": [["Y", "2d", "1/3", "2/3", 0.1554], ["Cu", "6i", 0.1787, 0.8213, 0.6597], ["Zn", "1a", 0, 0, 0]], "relaxed_in": "r²SCAN", "starting_structure": "a calculated one from the Alexandria database"}, "values": {"unscreened_plasma_energy_of_free_electrons_eV": 4.65, "polarisation_of_plasmon_and_onset": "none, as they are those of the mean ε", "lowest_plasmon_eV": 12.81, "interband_onset_eV": null, "reflectance_percent": {"450 nm": 54, "550 nm": 64, "633 nm": 71, "650 nm": 73}, "permittivity_at_633_nm": {"ε1": -12, "ε2": 13}, "interband_ε2": {"0.5 eV": 88, "0.75 eV": 65, "1 eV": 47, "1.25 eV": 38, "1.5 eV": 24, "2 eV": 12, "3 eV": 7.7, "5 eV": 6.1}, "plasmonic_quality_−ε1/ε2_at_633_nm": 0.96, "colour_CIELAB": {"L*": 84, "a*": 1, "b*": 9, "C*": 9}, "sunlight_absorbed_by_an_opaque_piece_percent": 30, "daylight_through_a_10_nm_film_percent": 32, "width_of_hyperbolic_range_eV": 0.0, "absorption_of_a_small_sphere_in_water_um2_per_um3": {"400 to 700 nm": 25, "700 to 1350 nm": 3.4}, "mean_interband_ε2_from_800_to_2500_nm": 50}, "ground_state": {"method": "r²SCAN", "program": "dft", "energy_above_hull_meV_per_atom": 60, "magnetic_order": "none"}, "notes_on_the_results": {"notes": ["The free electrons' plasma energy is 4.65 eV (4.7 across c and 4.6 along c). With the transitions between bands, the lowest plasmon lies at 12.81 eV, where the mean ε₁ rises through zero and ε₂, with the free electrons' part, is 0.93.", "The mean ε₂ of the transitions between bands is already over 1 at 0.3 eV, the lowest energy that is looked at, so no onset is given. A clear window, in which it stays under 1 just above the plasmon, is looked for only where the plasmon lies under 5 eV.", "At 633 nm, depending on the polarisation, it reflects 68% across c and 76% along c, a contrast of 8 points.", "The absorption of a small sphere of it in water has no strong, clear peak between 0.5 and 5 eV, but rises to 83 μm² per μm³ by 5 eV. The sphere's plasmon needs ε₁ near −3.5 and a small ε₂.", "From 3.11 eV to 3.98 eV, ε₁ is negative for one polarisation and positive for another. But to count as hyperbolic it has to be larger in size than ε₂ in both, and no such range is 0.05 eV wide. Within that stretch it comes nearest at 3.32 eV, where ε is −3.9 + 7.7i across c and 1.4 + 6.9i along c."]}, "run_times": {"this_property": ["r²SCAN single point with independent-particle optics (9 atoms, 486 k-points, 130 bands, k·p interpolation between the k-points): 1.7 min on 4 vCPUs (AMD EPYC)."]}}